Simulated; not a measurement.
{"formula": "V4AuGaN2", "space_group": "P-6m2", "property": "magnetocrystalline anisotropy and orbital moments", "method": {"name": "r²SCAN with spin–orbit coupling, in the projected form, by second variation, summed by tetrahedra", "program": "dft", "known_error": "On 20 ferromagnetic metals in our tests, given their measured structures and orders, it had the measured easy direction for 16 and the anisotropy constant within a factor of two for 10, but another order can reverse its sign. r²SCAN has no unique form for spins that can tilt. On 60 random magnets with small cells, in the DFT code but with smearing, older PAW data and coarser k-meshes, the spin–orbit part in its multicollinear form, which we trust less, differed from the projected form's by a median of 21%, and had the other sign for 6. In the projected form, second variation came within 10% of self-consistent runs for 56 of the 58 of those that had both."}, "notes": ["In the calculated order, spins are opposed in all of the V1–V2 pairs at 2.69 Å and in none of the V1–V1 pairs at 2.95 Å. An element's sites are numbered as they come in the structure. The real crystal's pattern can be another.", "With so heavy an element, second variation can be a third off a self-consistent result.", "The anisotropy is for 0 K, and includes the dipolar energy. We haven't tested the orbital moments against measurements.", "The remaining notes are on the crystal's structure and ground state.", "r²SCAN can give a metal moments that are too large, or that the real one lacks, and can choose the wrong order."], "values": {"anisotropy_constant_MJ_per_m3": -0.31, "anisotropy_energy_meV_per_magnetic_atom": -0.047, "easy_plane_at_right_angles_to": "c", "direction_is_clear_of_the_k_point_error": true, "orbital_moments_μB": {"spins along c": {"V1": -0.01, "V2": -0.005, "Au": 0.021}, "spins along a": {"V1": -0.008, "V2": -0.001, "Au": 0.014}}}, "structure": {"cell": {"a": 2.946, "c": 12.829}, "sites": [["V", "2g", 0, 0, 0.3363], ["V", "2h", "1/3", "2/3", 0.1741], ["Au", "1a", 0, 0, 0], ["Ga", "1d", "1/3", "2/3", 0.5], ["N", "2i", "2/3", "1/3", 0.2539]], "relaxed_in": "r²SCAN", "starting_structure": "a calculated one from the Open Quantum Materials Database"}, "ground_state": {"method": "r²SCAN", "program": "dft", "energy_above_hull_meV_per_atom": 74, "magnetic_order": "ferrimagnetic", "kind_of_order_is_decided_in_this_method": false}, "notes_on_the_results": {"notes": ["Spin–orbit coupling is added to the collinear state by second variation. In r²SCAN the spin moments within atomic spheres are V1 −0.68, V2 0.75, Au 0.08, Ga 0.03 μB.", "The spins lie in the plane at right angles to c. Along c they cost 0.047 meV per magnetic atom more, so K = −0.314 MJ/m³, to within about 0.087 from the k-points and how they are summed.", "In meV per magnetic atom, the energy along a less that along c is made of −0.0333 from spin–orbit coupling in second variation with smearing, −0.0004 from removing the smearing and −0.0135 from the dipolar fields between the atoms (without a sample's shape). Half the change in each element's spin–orbit energy is V +0.0092, Au −0.0144, Ga +0.0001, N −0.0001. That splits what two elements cause together equally between them, and would add up to the first part if second order were exact. Here the shares add up to −0.0052, which is far from it, so they are at best a rough guide to which element causes the anisotropy.", "Orbital moments are means over a site's atoms, projected on orthogonalised (Löwdin) atomic orbitals, in second variation, and positive where parallel to the atom's spin.", "The dipolar part is summed over the spin density of the run without spin–orbit coupling. It leaves out each atom's field on itself, taking an atom to be all the points that lie nearest to it. With touching spheres as the atoms, it would be −0.0128 meV per magnetic atom, in place of −0.0135.", "In its projected form, r²SCAN sees the spin density only along the direction that is being tested, so a tilt of the spins away from that direction has no exchange field.", "By the DFT code's own check, second variation's spin–orbit part may be off even in sign, through terms of higher order in the coupling or too coarse a k-mesh.", "The finest k-mesh has 4,056 points. The directions' energies are summed on it by tetrahedra, which have no smearing but converge more slowly with the k-mesh. The density, the spin and orbital moments and the elements' shares have a Gaussian smearing of 0.1 eV. The PAW data and the cutoff, of 561 eV, are the defaults of the DFT code."]}, "run_times": {"this_property": ["r²SCAN single point (8 atoms, 507 k-points, spin-polarised): 27 s on 4 vCPUs (Intel Xeon).", "NumPy and SciPy, dipolar sum over the spin density: 4 s on 4 vCPUs (Intel Xeon).", "r²SCAN single point with force-theorem magnetic anisotropy, continued from the converged state (8 atoms, 507 k-points, 4,056-point k-mesh for the non-self-consistent bands, spin-polarised): 3.7 min on 4 vCPUs (Intel Xeon).", "Together these used 17 vCPU-minutes."]}}